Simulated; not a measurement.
{"formula": "Ti2NiP2", "space_group": "P6_3/mmc", "property": "Bader charges", "method": {"name": "r²SCAN, with Bader's analysis of the density", "program": "our DFT code", "known_error": "In our tests on over 100 crystals, our DFT code's and VASP's mean charges of an element differed by 0.01 e in the median, and by about 0.3 e at most, in perchlorates, where our DFT code's match a calculation with all the electrons."}, "notes": ["Sites are numbered by element in the order of the structure's list, and are given only where an element's atoms differ by 0.05 e or more.", "A Bader charge is not an oxidation state: in a salt it's usually smaller, and in an alloy it also counts how the atoms share the space.", "Our own script averages the atoms' charges, and gives any maximum of the density on a bond between two like atoms of a non-metal or metalloid to those atoms.", "Electrons between the atoms, as in an electride, count as an atom's unless the density has a maximum there."], "values": {"mean_charges_e": {"Ti": 1.51, "Ni": -0.38, "P": -1.32}, "charges_of_unlike_sites_e": {"P1": -1.63, "P2": -1.01}, "mean_basin_volumes_Å3": {"Ti": 9.7, "Ni": 11.7, "P": 19.1}}, "structure": {"cell": {"a": 3.66, "c": 11.979}, "sites": [["Ti", "4f", "1/3", "2/3", 0.6072], ["Ni", "2b", 0, 0, 0.25], ["P", "2a", 0, 0, 0], ["P", "2c", "1/3", "2/3", 0.25]], "relaxed_in": "r²SCAN", "starting_structure": "a calculated one from the Alexandria database"}, "ground_state": {"method": "r²SCAN", "program": "our DFT code", "energy_above_hull_meV_per_atom": 52, "magnetic_order": "none"}, "run_times": {"this_property": ["Our DFT code, r²SCAN single point with Bader charges (10 atoms, 980 k-points): 26 s on 4 vCPUs (AMD EPYC)."]}}